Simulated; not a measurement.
{"step": "Ru(chd)(CO)2* → Ru(chd)(CO)* + CO*", "abbreviations": {"chd": "1,3-cyclohexadiene, C6H8"}, "face": "Ru(10-15)", "about": "Part of a network of reactions for the thermal atomic layer deposition of Ru on itself. The slab was cut from the crystal at rev-vdW-DF2's lattice (a = 2.711, c = 4.276 Å), and is 7.2 Å thick, with its lowest 50% of atoms held. It has narrow (0001) terraces, between steps of both close-packed sorts. In rev-vdW-DF2's tests of this slab with Cl, CO and an adatom, a finer k-mesh than the energies' moved an energy of adsorption by up to 0.01 eV (0.6%), a wider cell (where the site was the same) by 0.01 eV (0.6%), and more held layers by 0.13 eV (7.0%), where the percentages are of those energies' mean size.", "method": "Plane-wave PAW DFT in our DFT code. rev-vdW-DF2 made the structures and vibrations, from starts that learned potentials proposed, and r²SCAN+rVV10, optB88-vdW and RPBE are single points on those structures. optB88-vdW is close kin to rev-vdW-DF2, so their agreement shows little, and RPBE has no dispersion, so it binds large fragments too weakly. A star marks what is adsorbed. Each fragment is alone in its cell on a clean face, where a film that grows is crowded and rough. Energies are electronic, with no zero-point energy unless they say so. The slab is Ru100, with its lowest 50 atoms held, in a cell of 1.69 nm² by 25 Å, with a dipole correction. Its k-mesh is 2×2 shifted for structures and 2×2 shifted for energies, which are extrapolated from a Gaussian smearing of 0.2 eV. Each energy had a search for lower electronic states. rev-vdW-DF2's also tested for a magnet, and the other methods have spin only where it found one. Wavenumbers are with the slab held still, so by the reduced mass the stretch of a bond to one of its atoms is too low, by up to about half where that atom is much the lighter. Reactants and products are each at their lowest found, and apart, from runs that aren't among those timed here. Atoms count as bonded within 1.22 times the sum of their covalent radii plus 0.1 Å, and hollows of different stacking aren't told apart.", "search": "The learned potential PET-MAD began 18 scans and 40 guesses with the bonds half made, and refined the lowest, which it also tried at 24 other places. Another learned potential climbed from 32 copies of the lowest tops. DFT tried 4 of the lowest paths, and a lower one may exist. Moves between sites and conformers are taken to be faster than the step. One calculator jumped between all these structures, which is the likely cause of any warning on its trajectory's energy.", "known_errors": ["Against 15 barriers of small molecules on Ru, Rh, Ir and NiAl, derived from measurements (three are those of functionals that match molecular beams, one of them RPBE), the mean absolute error was 0.41 eV (46% of the mean size) in rev-vdW-DF2, 0.50 (55%) in r²SCAN+rVV10, 0.35 (39%) in optB88-vdW and 0.16 (18%) in RPBE. On average rev-vdW-DF2 put the 7 from the gas 0.56 eV (77%) too low, the 5 splittings on the surface 0.29 eV (31%) too low and the 3 recombinations 0.28 eV (22%) too high. In rev-vdW-DF2, 29 differences between them of over 0.2 eV (0.87 on average) were 58% off, and 86% had the right sign. So rev-vdW-DF2 missed our pass mark (0.2 eV and 25%, with differences under 50% off and 85% right in sign). RPBE met it. Trends between faces are barely tested. No measured case had a halogen, a precursor or a large ligand, or was on Mo or a silicide.", "In all 26 whole reactions that were checked against tabulated enthalpies (of metal halides, carbonyls and RuO₄), all four methods put the way from the gaseous precursor to the film too far uphill, by a mean 1.6 to 1.9 eV a molecule (47% to 57% of the mean size). Their spread doesn't show this error, and how it's shared among the steps is unknown.", "A random 162 steps were searched again on PET-MAD alone, about three times as hard and from another seed. In rev-vdW-DF2 its top was over 0.1 eV lower (about 14% of a typical barrier) in 24, and that much higher in 11. Only 10 of the lower ones were converged saddles that lead to the products, and those were at most 0.5 eV lower.", "As a test of the program alone, VASP made r²SCAN+rVV10 single points on the same structures for 1099 steps of smaller fragments without spin. Its barriers differed from our DFT code's by a mean 0.004 eV (0.6% of their mean size), and by at most 0.03."], "outcome": "The top is a saddle that was converged on DFT's forces, with a negative curvature along its mode. DFT relaxations from its two sides gave the structures before and after it. Those could stop at 0.05 eV/Å, so either may be a shelf and no true minimum.", "top_above_the_reactants_eV": {"rev-vdW-DF2": 0.1, "r²SCAN+rVV10": 0.14, "optB88-vdW": 0.06, "RPBE": -0.02, "range": "0.16 eV, of values near zero (0.08 eV without RPBE)"}, "reaction_energy_eV": {"rev-vdW-DF2": -0.2, "r²SCAN+rVV10": -0.28, "optB88-vdW": -0.04, "RPBE": 0.0, "range": "0.28 eV, 215% of their mean size (0.24 eV without RPBE)", "signs": "too near zero to tell"}, "rates": {"about": "By transition-state theory, at kT/h over the highest in free energy of the top and the two sides, with no tunnelling, diffusion or count of equivalent paths. Where two fragments meet, a constant is per site, and is to be multiplied by both coverages. The adsorbate's atoms vibrate harmonically on a rigid slab, with imaginary modes and those under 50 cm⁻¹ raised to that, which understates the entropy of what is loosely bound.", "°C": [200, 300, 400], "forward": {"rev-vdW-DF2_zero_point_change_to_the_top_eV": -0.02, "rev-vdW-DF2_prefactor_over_the_top_at_300_°C_per_s": "9.4e+12", "log10_rate_constant_per_s": {"rev-vdW-DF2": [12.0, 12.2, 12.4], "r²SCAN+rVV10": [11.6, 11.9, 12.0], "optB88-vdW": [12.5, 12.6, 12.7], "RPBE": [12.8, 12.7, 12.7], "range": [1.2, 0.8, 0.7], "range_without_RPBE": [0.9, 0.7, 0.7]}}, "backward": {"rev-vdW-DF2_zero_point_change_to_the_top_eV": 0.04, "rev-vdW-DF2_prefactor_over_the_top_at_300_°C_per_s": "6.0e+13", "log10_rate_constant_per_s": {"rev-vdW-DF2": [10.1, 10.8, 11.3], "r²SCAN+rVV10": [8.8, 9.8, 10.4], "optB88-vdW": [12.3, 12.6, 12.8], "RPBE": [13.0, 13.1, 13.1], "range": [4.2, 3.3, 2.7], "range_without_RPBE": [3.5, 2.8, 2.4]}}}, "in_rev-vdW-DF2": {"apart": {"Ru(chd)(CO)2*": "Ru to 5 Ru; C to 2 Ru; C to 1 Ru (×4); O to 1 Ru", "Ru(chd)(CO)*": "Ru to 5 Ru; C to 1 Ru (×5); H to 1 Ru", "CO*": "C to 3 Ru; O to 2 Ru"}, "along_the_path": {"before": {"eV_against_the_top_on_the_structures_mesh": -0.09, "parting_Ru1–C16_Å": 2.03, "bonded": "Ru to 5 Ru; C to 2 Ru; C to 1 Ru (×4); O to 1 Ru"}, "top": {"eV_against_the_top_on_the_structures_mesh": 0.0, "parting_Ru1–C16_Å": 2.18, "bonded": "Ru to 5 Ru; C to 2 Ru; C to 1 Ru (×4)"}, "after": {"eV_against_the_top_on_the_structures_mesh": -0.24, "parting_Ru1–C16_Å": 3.31, "bonded": "Ru to 5 Ru; C to 2 Ru (×2); C to 1 Ru (×3)"}}, "at_the_top": {"bonds_to_the_slab_Å": {"Ru1–Ru(s)": [2.54, 2.64, 2.69, 2.76, 2.82], "C2–Ru(s)": [2.39, 2.42], "C4–Ru(s)": [2.29], "C14–Ru(s)": [2.13], "C16–Ru(s)": [1.94], "C18–Ru(s)": [2.02]}, "own_bonds_Å": {"C2–C4": 1.46, "Ru1–C6": 2.18, "C4–C6": 1.44, "C6–C8": 1.52, "C8–C11": 1.53, "C2–C14": 1.46, "C11–C14": 1.52, "Ru1–C16": 2.18, "C16–O17": 1.19, "Ru1–C18": 2.05, "C18–O19": 1.19}, "bader_charge_e": -0.75, "bader_charges_e": {"Ru1": 0.37, "C2": -0.15, "C4": -0.13, "C6": -0.12, "C8": 0.03, "C11": 0.05, "C14": -0.14, "C16": 0.68, "O17": -1.09, "C18": 0.68, "O19": -1.11}, "work_function_eV": {"clean": 4.87, "with_it": 4.76}, "d_band_centre_of_the_bonded_atoms_when_clean_eV": -1.43, "largest_move_of_a_slab_atom_Å": 0.13, "wavenumbers_cm-1": "52i 32 62 83 102 115 125 136 162 190 196 214 236 277 323 348 364 379 381 392 432 489 522 547 688 784 789 814 858 877 895 902 963 1014 1045 1086 1127 1160 1194 1258 1293 1312 1330 1341 1370 1388 1414 1704 1768 2683 2881 2951 2968 2987 2999 3047 3062", "structure_Å": "Ru1 0.00 0.00 0.74; C2 0.92 3.48 1.90; H3 1.89 3.94 2.12; C4 0.82 2.05 2.16; H5 1.69 1.60 2.64; C6 -0.46 1.40 2.35; H7 -0.49 0.70 3.19; C8 -1.71 2.23 2.15; H9 -2.55 1.78 2.70; H10 -2.00 2.22 1.07; C11 -1.54 3.70 2.54; H12 -2.42 4.27 2.22; H13 -1.49 3.78 3.64; C14 -0.27 4.32 1.98; H15 -0.07 5.33 2.38; C16 1.77 -1.04 1.46; O17 1.56 -1.56 2.51; C18 -1.75 -0.86 1.35; O19 -2.38 -1.05 2.35; Ru(s) -0.57 1.06 -1.49; Ru(s) 0.72 -1.38 -1.54; Ru(s) -1.90 -1.21 -0.64; Ru(s) 1.41 2.15 -0.06; Ru(s) 2.68 -0.29 -0.08; Ru(s) 0.14 4.55 -0.09"}}, "notes": ["Whatever has over nine atoms other than H is in a wider cell than the rest. Each energy is taken against its own cell's clean slab."], "doubts": ["Some of these results are doubtful; see the notes after them."], "notes_on_the_results": {"doubts": ["Ru(chd)(CO)* has a ring that lies on the slab, and holds its Ru by only one carbon, so it's well on the way to splitting."]}, "run_times": ["a search for a fragment's poses with the learned potential PET-MAD (119 atoms): 858 s on 16 vCPUs (AMD EPYC).", "a search for a step's saddles with the learned potential PET-MAD (119 atoms): 1,356 s on 16 vCPUs (AMD EPYC).", "rev-vdW-DF2 search for a saddle and its ends in our DFT code, with the learned potential PET-MAD choosing the steps, 2 runs (119 atoms): 2,538 to 4,133 s each on 16 vCPUs (AMD EPYC, Intel Xeon).", "rev-vdW-DF2 relaxation of a slab in our DFT code (100 atoms): 60 s on 16 vCPUs (AMD EPYC).", "rev-vdW-DF2 single point on a slab in our DFT code, with a search for lower electronic states, 3 runs (100 to 119 atoms): 44 to 722 s each on 16 vCPUs (AMD EPYC).", "r²SCAN+rVV10 single point on a slab in our DFT code, with a search for lower electronic states, 2 runs (100 to 119 atoms): 226 to 308 s each on 16 vCPUs (AMD EPYC).", "optB88-vdW single point on a slab in our DFT code, with a search for lower electronic states, 2 runs (100 to 119 atoms): 54 to 301 s each on 16 vCPUs (AMD EPYC, Intel Xeon).", "RPBE single point on a slab in our DFT code, with a search for lower electronic states, 2 runs (100 to 119 atoms): 59 to 72 s each on 16 vCPUs (AMD EPYC, Intel Xeon).", "searches for saddles and their ends with a learned potential, and not DFT (119 atoms): 63 s on one shared H100.", "rev-vdW-DF2 force constants of an adsorbate by finite differences in our DFT code, 4 runs (119 atoms): 1,242 to 4,375 s each on 16 vCPUs (AMD EPYC, Intel Xeon)."]}